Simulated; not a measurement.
{"formula": "Fe2RuI8", "space_group": "C2/m", "property": "Bader charges", "method": {"name": "r²SCAN+U+rVV10 (U = 2.5 eV on Fe), with Bader's analysis of the density", "program": "our DFT code", "known_error": "In our tests on over 100 crystals, our DFT code's and VASP's mean charges of an element differed by 0.01 e in the median, and by about 0.3 e at most, in perchlorates, where our DFT code's match a calculation with all the electrons."}, "notes": ["Sites are numbered by element in the order of the structure's list, and are given only where an element's atoms differ by 0.05 e or more.", "A Bader charge is not an oxidation state: in a salt it's usually smaller, and in an alloy it also counts how the atoms share the space.", "Our own script averages the atoms' charges, and gives any maximum of the density on a bond between two like atoms of a non-metal or metalloid to those atoms.", "The values leave out spin–orbit coupling.", "The remaining notes are on the crystal's structure and ground state.", "The magnetic orders were compared without spin–orbit coupling, which is strong on Ru, and can change which is lowest.", "r²SCAN+U+rVV10 can choose the wrong magnetic order, or give one to a crystal that really has none."], "caution": "The crystal's structure or ground state is in some doubt; see the notes after the results.", "structure": {"cell": {"a": 14.138, "b": 8.467, "c": 6.591, "beta": 89.82}, "sites": [["Fe", "4i", 0.1606, 0, 0.3856], ["Ru", "2a", 0, 0, 0], ["I", "4i", 0.1632, 0, 0.7823], ["I", "4i", 0.3347, 0, 0.3006], ["I", "8j", 0.0727, 0.2377, 0.2314]], "relaxed_in": "r²SCAN+U+rVV10 (U = 2.5 eV on Fe)", "starting_structure": "a calculated one from the Alexandria database"}, "values": {"mean_charges_e": {"Fe": 1.08, "Ru": 0.44, "I": -0.32}, "charges_of_unlike_sites_e": {"I1": -0.3, "I2": -0.43, "I3": -0.28}, "mean_basin_volumes_Å3": {"Fe": 14.1, "Ru": 16.9, "I": 43.7}}, "ground_state": {"method": "r²SCAN+U+rVV10", "program": "our DFT code", "energy_above_hull_meV_per_atom": 101, "magnetic_order": "antiferromagnetic"}, "notes_on_the_results": {"notes": ["The remaining notes are on the crystal's structure and ground state.", "The ground state's band edges weren't searched for again with spin–orbit coupling, so its gap with that may be too wide.", "The crystal has moments on Ru, which has no U, and in our tests on such compounds the gap in r²SCAN+U+rVV10 was typically a third of HSE06's."]}, "run_times": {"this_property": ["Our DFT code, r²SCAN+U+rVV10 single point with Bader charges (22 atoms, 48 k-points, spin-polarised): 69 s on 16 vCPUs (AMD EPYC)."]}}